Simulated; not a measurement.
{"formula": "Ti2PdP2", "space_group": "P6_3/mmc", "property": "electric field gradients and quadrupole couplings", "method": {"name": "r²SCAN", "program": "dft", "known_error": "In our tests on 74 crystals, 83 quadrupole couplings of various elements lay typically 10% from the measured ones, and within 25% four times in five, though small ones can be far off."}, "notes": ["The gradients are for atoms at rest. Vzz is the tensor's principal value of largest size. A coupling is the size of eQVzz/h, for the isotope's tabulated quadrupole moment Q (Stone, IAEA, INDC(NDS)-0833, 2021). A site's number counts its element's sites in the structure's order."], "caution": "Some of these results are doubtful; see the notes after them.", "structure": {"cell": {"a": 3.844, "c": 12.057}, "sites": [["Ti", "4f", "1/3", "2/3", 0.6001], ["Pd", "2b", 0, 0, 0.25], ["P", "2a", 0, 0, 0], ["P", "2c", "1/3", "2/3", 0.25]], "relaxed_in": "r²SCAN", "starting_structure": "a guess, made by putting other elements into a known structure and scaling its cell"}, "values": {"sites": {"Ti": {"Vzz_1e21_V_per_m2": -0.2, "asymmetry": 0.0, "Vzz_axis": "along c", "isotope": "49Ti", "quadrupole_coupling_size_MHz": 1.18, "highest_NQR_line_MHz": 0.254}, "Pd": {"Vzz_1e21_V_per_m2": null}, "P1": {"Vzz_1e21_V_per_m2": 2.13, "asymmetry": 0.0}, "P2": {"Vzz_1e21_V_per_m2": -0.21, "asymmetry": 0.0}}}, "ground_state": {"method": "r²SCAN", "program": "dft", "energy_above_hull_meV_per_atom": 172, "magnetic_order": "none"}, "notes_on_the_results": {"notes": ["In 10²¹ V/m², Vzz comes out as +4.68 (asymmetry 0.00) at Pd. That isn't given as a value, since it's what is left of large parts that cancel, on which our codes have disagreed.", "At P1 and P2, a coarser mesh of k-points may change the gradient by up to a quarter, or by 0.04 × 10²¹ V/m² where it is small."]}, "run_times": {"this_property": ["r²SCAN single point with electric field gradients, 2 runs (10 atoms): 8 s (1,734 k-points) and 10 s (3,087 k-points) on 16 vCPUs (AMD EPYC)."]}}